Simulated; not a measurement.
{"formula": "Zr5CoPb3", "space_group": "P6_3/mcm", "property": "orbital make-up of the electronic states", "method": {"name": "r²SCAN, with Löwdin's projections of the states", "program": "our DFT code", "known_error": "In our tests on 61 crystals, our DFT code and VASP agreed within 0.05 eV on a centre and 1 point on a share nine times in ten, but another choice of orbitals often changes a share by 10 to 60% of itself, and typically moves a centre by 0.1 eV, or by 0.3 for an early metal's d and 0.7 for a metal's p."}, "notes": ["Our DFT code projects the states on free atoms' orbitals, made orthogonal by Löwdin's method, and our own script averages over energy, so counts and shares are approximate.", "A shell's centre is the mean energy of the middle 80% of its filled states, over all its element's atoms, and its marks are the means around their 10% and 90% points. Its count includes its share of the bonds, so a formally empty shell has one too.", "Energies are from the Fermi level, and states are counted down to −12 eV, or −17 for Zr 4d, Pb 6s and Pb 6p. A shell may have gaps between its marks, so its centre is a mean and needn't be a level. Weight in a distant band can pull a mark far out, and the centre too.", "Densities of states are of both spins, and are converged to about 5%, except beside narrow peaks and in dips. Those at the Fermi level are averaged over about 0.1 eV, so beside a steep edge they take in its tail.", "The rest of the states lies in shells that aren't named, such as most elements' outer s, or in no orbital, as between the atoms. Most metals' empty p shells aren't projected on, so their neighbours' counts and shares take in part of that weight.", "These states are calculated without spin–orbit coupling, which would split Pb 6p.", "The remaining notes are on the crystal's structure and ground state.", "r²SCAN can give a metal moments that are too large, or that the real one lacks, and can choose the wrong order."], "values": {"filled_shells": {"Zr 4d": {"electrons_per_atom": 3.1, "centre_eV": -1.7, "lower_mark_eV": -4.7, "upper_mark_eV": -0.3}, "Co 3d": {"electrons_per_atom": 7.7, "centre_eV": -2.44, "lower_mark_eV": -3.5, "upper_mark_eV": -1.0}, "Pb 6s": {"electrons_per_atom": 1.5, "centre_eV": -9.19, "lower_mark_eV": -10.1, "upper_mark_eV": -6.5}, "Pb 6p": {"electrons_per_atom": 3.0, "centre_eV": -2.6, "lower_mark_eV": -4.6, "upper_mark_eV": -1.0}}, "states_at_the_fermi_level_per_eV_per_atom": 0.83, "mean_states_per_eV_per_atom_in_ranges_from_the_fermi_level": {"−1.5 to 0 eV": 0.83, "−0.3 to 0 eV": 0.81, "0 to 0.3 eV": 0.68, "0 to 1.5 eV": 0.6}, "shares_at_the_fermi_level_percent": {"Zr 4d": 76, "Co 3d": 10, "Pb 6p": 7, "Pb 6s": 1, "the rest": 6}, "states_at_the_fermi_level_per_eV_per_atom_of_its_element": {"Zr 4d": 1.14, "Co 3d": 0.77, "Pb 6s": 0.013, "Pb 6p": 0.17}}, "structure": {"cell": {"a": 8.772, "c": 5.904}, "sites": [["Zr", "4d", "1/3", "2/3", 0], ["Zr", "6g", 0.2448, 0, 0.25], ["Co", "2b", 0, 0, 0], ["Pb", "6g", 0.6054, 0, 0.25]], "relaxed_in": "r²SCAN", "starting_structure": "a calculated one from the Open Quantum Materials Database"}, "ground_state": {"method": "r²SCAN", "program": "our DFT code", "energy_above_hull_meV_per_atom": 0, "magnetic_order": "ferromagnetic"}, "notes_on_the_results": {"notes": ["Within 1.5 eV of the Fermi level the density of states, per eV and atom and averaged over about 0.1 eV, is highest (0.99) at −1.05 eV. Within 1.5 eV of the Fermi level it is lowest (0.36) at +1.00 eV."]}, "run_times": {"this_property": ["Our DFT code, r²SCAN single point with density of states (18 atoms, 150 k-points, 891-point k-mesh for the density of states, spin-polarised): 1.8 min on 16 vCPUs (AMD EPYC)."]}}